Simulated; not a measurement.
{"formula": "La5Cu6", "space_group": "Cmmm", "property": "orbital make-up of the electronic states", "method": {"name": "r²SCAN, with Löwdin's projections of the states", "program": "our DFT code", "known_error": "In our tests on 61 crystals, our DFT code and VASP agreed within 0.05 eV on a centre and 1 point on a share nine times in ten, but another choice of orbitals often changes a share by 10 to 60% of itself, and typically moves a centre by 0.1 eV, or by 0.3 for an early metal's d and 0.7 for a metal's p."}, "notes": ["Our DFT code projects the states on free atoms' orbitals, made orthogonal by Löwdin's method, and our own script averages over energy, so counts and shares are approximate.", "A shell's centre is the mean energy of the middle 80% of its filled states, over all its element's atoms, and its marks are the means around their 10% and 90% points. Its count includes its share of the bonds, so a formally empty shell has one too.", "Energies are from the Fermi level, and states are counted down to −12 eV, or −17 for La 5d. A shell may have gaps between its marks, so its centre is a mean and needn't be a level. Weight in a distant band can pull a mark far out, and the centre too.", "Densities of states are of both spins, and are converged to about 5%, except beside narrow peaks and in dips. Those at the Fermi level are averaged over about 0.1 eV, so beside a steep edge they take in its tail.", "The rest of the states lies in shells that aren't named, such as most elements' outer s, or in no orbital, as between the atoms. Most metals' empty p shells aren't projected on, so their neighbours' counts and shares take in part of that weight.", "The d shell of La is wide enough to take in part of the neighbours' states, so its weight in the filled states and at the Fermi level can be too high.", "The f shell of La is empty in the free atom, so its count is mixed in from other states, and its weight in the filled states and at the Fermi level depends much on the projection."], "caution": "The crystal's structure or ground state is in some doubt; see the notes after the results.", "structure": {"cell": {"a": 4.382, "b": 30.736, "c": 3.905}, "sites": [["La", "2a", 0, 0, 0], ["La", "4i", 0, 0.386, 0], ["La", "4j", 0, 0.1966, 0.5], ["Cu", "4i", 0, 0.2725, 0], ["Cu", "4j", 0, 0.0816, 0.5], ["Cu", "4j", 0, 0.4601, 0.5]], "relaxed_in": "r²SCAN", "starting_structure": "a calculated one from the Alexandria database"}, "values": {"filled_shells": {"La 5d": {"electrons_per_atom": 2.3, "centre_eV": -1.75, "lower_mark_eV": -4.2, "upper_mark_eV": -0.2}, "La 4f": {"electrons_per_atom": 0.1, "centre_eV": -1.58, "lower_mark_eV": -3.8, "upper_mark_eV": -0.1}, "Cu 3d": {"electrons_per_atom": 9.7, "centre_eV": -3.24, "lower_mark_eV": -3.8, "upper_mark_eV": -2.6}}, "states_at_the_fermi_level_per_eV_per_atom": 0.74, "mean_states_per_eV_per_atom_in_ranges_from_the_fermi_level": {"−1.5 to 0 eV": 0.61, "−0.3 to 0 eV": 0.74, "0 to 0.3 eV": 0.93, "0 to 1.5 eV": 1.14}, "shares_at_the_fermi_level_percent": {"La 5d": 67, "La 4f": 7, "Cu 3d": 5, "the rest": 22}, "states_at_the_fermi_level_per_eV_per_atom_of_its_element": {"La 5d": 1.08, "La 4f": 0.11, "Cu 3d": 0.063}}, "ground_state": {"method": "r²SCAN", "program": "our DFT code", "energy_above_hull_meV_per_atom": 16, "magnetic_order": "ferromagnetic", "kind_of_order_is_decided_in_this_method": false}, "notes_on_the_results": {"notes": ["Within 1.5 eV of the Fermi level the density of states, per eV and atom and averaged over about 0.1 eV, is highest (1.34) at +1.25 eV. Within 1.5 eV of the Fermi level it is lowest (0.24) at the lower end of that range.", "The remaining notes are on the crystal's structure and ground state.", "The magnetic order is undecided, since a rougher run with opposed spins, which are slight within the atomic spheres, ended near or below parallel spins and wasn't followed up. DFT often gives a metal weak moments that the real one lacks, so this one's may not be real."]}, "run_times": {"this_property": ["Our DFT code, r²SCAN single point with density of states, 2 runs (11 atoms, 3,825-point k-mesh for the density of states, spin-polarised): 4.0 min (576 k-points) and 7.3 min (2,016 k-points) on 16 vCPUs (AMD EPYC)."]}}